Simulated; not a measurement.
{"material": "amorphous C₄₂Si₂₅N₁₇H₁₆ at 2.032 g/cm³", "family": "covalent amorphous films", "design": {"base": "C", "second": "H", "second_percent": 16, "third": "Si", "third_percent": 25, "fourth": "N", "fourth_percent": 17, "packing": 73}, "nominal_atomic_percent": {"C": 42.0, "H": 16.0, "N": 17.0, "Si": 25.0}, "method": "One cell of this glass, which learned potentials quenched from the melt and DFT then relaxed. One cell's values scatter about the glass's. Springs hindered gas molecules from forming while it was hot, and where there is Si they also hinder any O from bonding to C or H. The density is an input. So fast a quench leaves far more dangling bonds than a real film has, and the composition may really crystallise or unmix. VASP then calculated the cells in r²SCAN+rVV10 at one k-point, without spin. A cell counts as relaxed if no force is over 0.15 eV/Å. A learned potential proposes how the ions follow a strain or a field, and directions in which it slides are pinned. That can leave one cell's modulus a fifth too high. The moduli are Voigt's averages, an upper bound. Neighbours are counted within 0.4 Å of the sum of their covalent radii but not across four-membered rings, and their means are over the atoms other than hydrogen. The mean bond length averages each kind of bond's median, and leaves out bonds to hydrogen. The formation energy is from the elements' crystals and molecules, whose runs had their own cutoff and k-meshes, with no correction. The electrons' responses are plain r²SCAN's. The spectrum is of independent electrons on a finer mesh, with the empty bands raised by HSE06's shift. The index is at 633 nm, from ε∞ in a finite field, with that spectrum's dispersion. A defect's absorption can pull a cell's index below √ε∞.", "check_against_measurements": {"summary": "Against measurements on deposited films, at their measured densities, this method's mean error, and its root-mean-square error in a change, were: Young's modulus 15% high and 31% (9 cases, and 4 with no value); index 31% high and 76% (10 cases, and 7 with no value); dielectric constant κ 4% low and 23% (13 cases, and 1 with no value). Over amorphous materials of all sorts, they were 1% high and 2% for 50 bond lengths, and 1% high and 13% for 53 coordination numbers. The index did no better than predicting no change. No formation energy or thermal conductivity was compared.", "properties": {"Young's modulus": {"bar": "missed, with an error in a change of 31%, against a bar of 22% and 143% for predicting no change", "least_change_taken_as_resolved": "37%"}, "dielectric constant κ": {"bar": "missed, with an error in a change of 23%, against a bar of 15% and 40% for predicting no change", "least_change_taken_as_resolved": "27%"}, "mean bond length": {"bar": "missed, with an error in a change of 2.7% among films, against a bar of 2% and 22% for predicting no change", "least_change_taken_as_resolved": "4%"}, "mean coordination number": {"bar": "missed, with an error in a change of 13% (15% among films), against a bar of 10% and 69% for predicting no change", "least_change_taken_as_resolved": "17%"}}, "failed": {"refractive index": "an error in a change of 76%, against a bar of 3.5% and 18% for predicting no change"}}, "atoms_in_the_cell": {"C": 48, "H": 18, "N": 20, "Si": 29}, "density_g_per_cm3": 2.032, "youngs_modulus_gpa": 135.348, "mean_coordination": 3.361, "mean_bond_length_angstrom": 1.715, "formation_energy_ev_per_atom": -0.066, "pressure_gpa": -4.574, "bulk_modulus_gpa": 74.959, "shear_modulus_gpa": 56.439, "hse06_gap_between_levels_at_gamma_ev": 0.943, "failures": ["It gave no response to a field. Its ε∞ was very uneven or far too large, as a level in the gap can make it, and is left out."], "structure_from_the_learned_potential": {"cubic_cell_side_angstrom": 11.135, "positions_angstrom": {"C": [[4.578, 2.76, 9.026], [2.178, 6.617, 3.773], [2.172, 3.608, 6.362], [2.356, 2.408, 5.58], [2.356, 3.415, 0.084], [5.474, 4.39, 4.329], [3.35, 0.376, 4.666], [6.359, 9.121, 1.084], [2.484, 3.356, 1.453], [1.396, 7.53, 3.242], [7.246, 8.611, 0.177], [0.822, 7.675, 7.92], [8.392, 3.274, 7.039], [2.462, 7.063, 6.257], [9.127, 9.555, 5.785], [1.787, 8.572, 8.478], [4.499, 1.812, 6.619], [6.682, 0.224, 6.597], [10.039, 6.332, 8.633], [10.804, 2.201, 8.825], [7.82, 1.201, 9.198], [10.564, 7.724, 8.47], [10.554, 5.282, 7.881], [5.816, 1.391, 6.798], [7.648, 2.351, 1.022], [4.335, 1.264, 0.334], [3.059, 3.735, 7.451], [4.054, 2.812, 7.633], [4.438, 8.62, 5.699], [3.035, 8.811, 7.872], [0.504, 5.423, 6.92], [6.062, 4.751, 5.47], [0.919, 4.214, 6.139], [0.799, 8.601, 2.882], [2.098, 0.19, 3.963], [1.146, 2.192, 4.916], [10.458, 10.595, 8.728], [8.851, 3.988, 10.058], [1.256, 6.655, 7.031], [2.507, 6.579, 4.991], [5.891, 2.979, 9.268], [0.133, 3.272, 5.179], [5.153, 0.654, 1.07], [3.301, 8.18, 6.616], [1.088, 5.63, 0.205], [3.443, 1.478, 5.6], [0.965, 1.03, 4.196], [1.646, 4.49, 10.635]], "H": [[0.165, 2.667, 9.689], [4.399, 4.458, 4.192], [4.872, 7.738, 5.214], [5.431, 5.133, 6.274], [6.046, 4.003, 3.494], [2.921, 4.494, 8.21], [10.788, 6.035, 3.042], [1.348, 0.584, 7.081], [5.231, 9.029, 6.336], [7.368, 3.263, 1.574], [1.456, 4.464, 9.569], [1.014, 6.49, 10.672], [3.019, 2.566, 1.955], [2.028, 4.104, 2.089], [5.466, 10.469, 8.768], [8.373, 5.991, 6.158], [1.665, 5.896, 1.094], [6.419, 1.551, 3.256]], "N": [[3.799, 9.722, 10.699], [10.039, 0.928, 0.152], [5.427, 8.029, 9.075], [10.037, 9.074, 5.009], [3.816, 9.661, 2.558], [7.295, 6.535, 9.355], [1.423, 9.133, 9.703], [10.526, 5.168, 2.583], [2.15, 0.759, 9.622], [9.051, 0.98, 4.812], [8.719, 8.626, 2.514], [6.444, 10.044, 4.08], [10.211, 9.206, 0.232], [1.434, 10.61, 0.982], [7.894, 9.335, 8.499], [9.293, 6.519, 0.327], [10.276, 10.752, 2.581], [8.731, 3.885, 4.486], [10.191, 2.425, 2.611], [9.813, 3.832, 0.144]], "Si": [[8.93, 8.152, 0.839], [4.573, 10.025, 4.248], [6.85, 0.95, 1.963], [5.607, 6.277, 8.878], [10.212, 3.856, 3.618], [7.295, 9.758, 2.562], [7.104, 10.888, 8.287], [0.784, 0.758, 8.417], [9.472, 9.307, 7.703], [7.69, 10.785, 5.239], [4.694, 9.884, 1.049], [9.521, 2.363, 1.027], [7.05, 8.228, 9.54], [10.171, 9.188, 3.292], [6.986, 2.369, 7.845], [9.636, 0.901, 9.554], [4.345, 9.29, 9.105], [7.882, 4.654, 5.774], [2.221, 10.425, 10.577], [8.747, 5.855, 9.902], [2.078, 10.075, 2.551], [3.242, 2.075, 10.238], [9.731, 3.634, 8.343], [10.839, 9.089, 9.782], [7.359, 2.675, 10.355], [10.769, 10.719, 0.948], [10.351, 0.974, 3.57], [9.265, 2.567, 5.547], [10.428, 5.289, 0.865]]}}, "structure_relaxed_by_dft": {"cubic_cell_side_angstrom": 11.135, "positions_angstrom": {"C": [[4.576, 2.639, 9.014], [2.26, 6.572, 3.638], [2.135, 3.586, 6.386], [2.326, 2.406, 5.584], [2.614, 3.393, 11.076], [5.486, 4.525, 4.324], [3.32, 0.389, 4.643], [6.338, 9.211, 1.044], [3.729, 3.13, 0.989], [1.458, 7.58, 3.227], [7.208, 8.61, 0.18], [0.733, 7.672, 7.911], [8.347, 3.279, 7.05], [2.329, 7.132, 6.192], [9.052, 9.544, 5.799], [1.706, 8.498, 8.485], [4.475, 1.798, 6.606], [6.627, 0.173, 6.608], [9.978, 6.293, 8.646], [10.741, 2.144, 8.792], [7.741, 1.19, 9.224], [10.45, 7.713, 8.455], [10.52, 5.26, 7.904], [5.783, 1.354, 6.839], [7.592, 2.367, 1.06], [4.129, 1.652, 0.625], [3.028, 3.708, 7.486], [4.036, 2.788, 7.63], [4.364, 8.661, 5.67], [2.982, 8.786, 7.865], [0.451, 5.421, 6.907], [6.053, 4.818, 5.498], [0.886, 4.195, 6.154], [0.763, 8.598, 2.915], [2.055, 0.196, 3.959], [1.115, 2.186, 4.923], [10.385, 10.546, 8.721], [8.806, 3.962, 10.098], [1.15, 6.659, 6.981], [2.37, 6.73, 4.921], [5.849, 3.016, 9.31], [0.1, 3.259, 5.188], [5.011, 0.771, 1.167], [3.22, 8.239, 6.592], [1.15, 5.55, 0.339], [3.419, 1.481, 5.588], [0.915, 1.022, 4.21], [1.676, 4.319, 10.805]], "H": [[0.131, 2.57, 9.662], [4.417, 4.634, 4.148], [4.821, 7.768, 5.221], [5.402, 5.172, 6.304], [6.083, 4.155, 3.493], [2.811, 4.398, 8.297], [0.277, 5.652, 2.963], [1.221, 0.477, 6.978], [5.145, 9.121, 6.301], [7.37, 3.327, 1.564], [1.138, 4.137, 9.874], [1.179, 6.379, 10.749], [3.377, 3.151, 2.031], [4.561, 3.847, 0.904], [5.358, 10.469, 8.736], [8.408, 6.007, 6.18], [1.751, 5.841, 1.206], [6.519, 1.681, 3.413]], "N": [[3.758, 9.803, 10.665], [9.965, 0.909, 0.161], [5.349, 8.001, 9.115], [9.97, 9.072, 5.028], [3.796, 9.695, 2.514], [7.236, 6.506, 9.399], [1.365, 9.05, 9.738], [10.594, 5.155, 2.617], [2.046, 0.644, 9.516], [9.0, 0.968, 4.829], [8.657, 8.648, 2.525], [6.397, 10.091, 4.045], [10.154, 9.201, 0.247], [1.374, 10.598, 0.965], [7.826, 9.305, 8.523], [9.284, 6.501, 0.351], [10.242, 10.733, 2.6], [8.7, 3.893, 4.493], [10.14, 2.398, 2.633], [9.777, 3.824, 0.178]], "Si": [[8.89, 8.131, 0.863], [4.535, 10.039, 4.195], [6.677, 1.084, 2.054], [5.516, 6.241, 9.053], [10.189, 3.846, 3.628], [7.254, 9.838, 2.523], [7.091, 10.868, 8.29], [0.683, 0.676, 8.334], [9.399, 9.243, 7.704], [7.628, 10.786, 5.248], [4.687, 10.073, 0.984], [9.465, 2.351, 1.053], [6.987, 8.208, 9.552], [10.127, 9.165, 3.311], [6.946, 2.379, 7.881], [9.569, 0.87, 9.556], [4.299, 9.302, 9.086], [7.874, 4.678, 5.794], [2.142, 10.375, 10.552], [8.708, 5.83, 9.933], [2.062, 10.091, 2.526], [3.158, 1.894, 10.145], [9.695, 3.614, 8.37], [10.779, 9.055, 9.794], [7.29, 2.669, 10.401], [10.71, 10.709, 0.958], [10.295, 0.954, 3.593], [9.211, 2.558, 5.556], [10.463, 5.279, 0.889]]}}, "run_times": ["melt and quenches on learned NEPs in LAMMPS, and an anneal on PET-MAD-S 1.6, 6 runs (111 to 115 atoms): 4,076 to 6,264 s each on 4 vCPUs (AMD EPYC).", "r²SCAN+rVV10 relaxation in VASP, 5 runs (111 to 115 atoms): 463 to 4,294 s each on 16 vCPUs (AMD EPYC, Intel Xeon).", "r²SCAN response to a field in VASP (115 atoms): 2,177 s on 16 vCPUs (AMD EPYC).", "r²SCAN response to a field in VASP (again, by damped steps, as the Born charges had missed their sum rule) (115 atoms): 7,259 s on 16 vCPUs (AMD EPYC).", "r²SCAN+rVV10 force constants in VASP (115 atoms): 1,014 s on 16 vCPUs (AMD EPYC).", "r²SCAN+rVV10 elastic constants in VASP, 5 runs (111 to 115 atoms): 830 to 2,293 s each on 16 vCPUs (AMD EPYC, Intel Xeon).", "HSE06 levels in VASP, 3 runs (111 to 115 atoms): 82 to 1,108 s each on 16 vCPUs (AMD EPYC, Intel Xeon).", "r²SCAN optical spectrum in VASP, 3 runs (111 to 115 atoms): 436 to 641 s each on 16 vCPUs (AMD EPYC).", "r²SCAN response to a field in VASP, with no result, 2 runs: 90 to 114 s each on 16 vCPUs (AMD EPYC)."]}